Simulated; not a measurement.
{"formula": "MgGa2SiN4", "space_group": "I-42m", "property": "point defect", "of": {"defect": "Ga vacancy"}, "method": {"name": "HSE06 supercell at one k-point, with the atoms held where r²SCAN left them after a search in PBEsol, and corrected for its size", "program": "VASP 6.6.1, with our DFT code for the band gap and the permittivities, and pydefect 0.10.1 for the correction", "known_error": "This sort of defect wasn't checked systematically, but donors' levels deeper than 0.1 eV were 0.3 eV from measured ones on average, and anion vacancies' 0.5 eV; it binds localised holes less deeply than our study in r²SCAN, by up to 2 eV in the widest gaps."}, "notes": ["Charges from +3 to −3 were calculated, in a supercell of 80 atoms whose images lie 9.6 Å apart. There, at one mean-value k-point, away from Γ, VASP relaxed 43 defect structures with PBEsol, and then, with r²SCAN, the best at each charge that the defect held. A relaxation stops, often at its first step in the second functional, once it is predicted to gain under 4 meV more in the first or 8 meV in the second, and that gain is counted. One that runs out of steps may have up to 50 meV left. The size correction (after Kumagai and Oba) uses a static permittivity of 8.8 to 9.5 by axis.", "At a charge of −1 or above, the vacancy's holes can bond the anions around it in many ways. So further starting structures brought those anions together, or moved one towards the empty site. The most promising new structures, if any, were also relaxed in r²SCAN, and count where it finds them clearly lower. A still lower one isn't ruled out.", "The remaining notes are on the crystal's structure and ground state.", "The gap in r²SCAN is typically 20 to 30% too narrow, by our tests."], "caution": "Some of these results are doubtful; see the notes after them.", "values": {"host_band_gap_eV": 4.19, "stable_charges": null, "transition_levels": [{"charges": "+3/+1", "above_valence_band_eV": null, "below_conduction_band_eV": null}, {"charges": "+1/-2", "above_valence_band_eV": null, "below_conduction_band_eV": null}, {"charges": "-2/-3", "above_valence_band_eV": 2.7, "below_conduction_band_eV": 1.49}]}, "structure": {"cell": {"a": 4.538, "c": 8.505}, "sites": [["Mg", "2a", 0, 0, 0], ["Ga", "4d", 0, 0.5, 0.25], ["Si", "2b", 0, 0, 0.5], ["N", "8i", 0.2211, 0.2211, 0.3793]], "relaxed_in": "r²SCAN", "starting_structure": "a calculated one from the Alexandria database"}, "ground_state": {"method": "r²SCAN", "program": "our DFT code", "energy_above_hull_meV_per_atom": 29, "magnetic_order": "none"}, "notes_on_the_results": {"notes": ["VASP then ran HSE06 on five of the defect's structures and on the perfect cell, with the atoms held. Those are the states that were stable in r²SCAN or might become so, and the hybrid hasn't tested any other charge. The valence-band top is the perfect cell's highest level, moved by r²SCAN's step from its k-point to the true top, and the gap of 4.2 eV is HSE06's by our DFT code.", "As the Fermi level rises through the gap, the defect's charge seems to go from +3 to +1, then −2, then −3. (+3/+1) isn't settled: at a charge of +2, no state was found that holds its electron, but with a calculated band mass of 0.28 free-electron masses that would be bound too tightly for a hydrogen-like model. Whatever that state's energy, the charges +3 and +1 cross 1.26 eV above the valence-band top and 2.93 eV below the conduction-band bottom. The charge of +1 may not be stable at all, since the state at a charge of +2 may lie lower. (+1/−2) isn't settled: at a charge of 0, a further hole may well be held like the one before it, but this method can't show by how much. The charge of +1 may not be stable at all, since the state at a charge of −1 may lie lower. (−2/−3) lies 2.70 eV above the valence-band top and 1.49 eV below the conduction-band bottom.", "Counting from the valence-band top, the study from r²SCAN's energies, in the same gap, has (+3/−2) unsettled at 1.21 eV; (−2/−3) at 2.92 eV. That study's energy at a charge of −2 isn't plain r²SCAN's, whose self-interaction tends to spread a carrier. The trapped hole's energy is taken from its orbital, as calculated in the same structure without that carrier. Not all of that study's levels are settled.", "At a charge of −3, its 4 nearest N (at first 1.95 Å away) move about 0.15 Å outwards. At a charge of −2, with one unpaired electron and 74% of the atoms' spin on one N, its 4 nearest N (at first 1.95 Å away) move about 0.15 Å outwards. At a charge of +1, one N atom nearby moves 2.2 Å, into the empty site, and then has 3 N at 1.54 to 1.62 Å. At a charge of +3, one N atom nearby moves 2.1 Å, into the empty site, and then has 3 N at 1.53 to 1.60 Å.", "With self-interaction taken out, the study in r²SCAN traps a hole 2.92 eV from the valence-band top, at a charge of −2. Methods can differ by half an eV or more on such a carrier, even on one structure.", "These further numbers aren't settled. By HSE06's own states, at +3, +1, −2 and −3, (+1/−2) lies 1.31 eV above the valence-band top.", "At a charge of +1 and +3 it has in effect become N on Ga's site beside a vacancy of N. No barrier to that change was calculated, so a plain vacancy may persist, with other levels. Only the nearest neighbours are listed, so longer bonds may be left out.", "The study in r²SCAN has these doubts, which the hybrid hasn't tested. With the Fermi level at the conduction-band bottom, Mg on Ga's site and a distant vacancy of Mg together cost 2.0 eV less, so there this vacancy may turn into such a pair.", "HSE06 often makes so wide a gap too narrow, by a few tenths of an eV or, in the widest, by over 2 eV, so levels may lie further from one edge or both than is given, and one just inside the true gap may be missed."]}, "run_times": {"this_property": ["Our DFT code, r²SCAN single point (8 atoms, 5×5×5 k-mesh): 7 s on 4 vCPUs (AMD EPYC).", "Our DFT code, HSE06 single point with band energies (8 atoms, 75 k-points, bands at 3 k-points): 24 s on 16 vCPUs (AMD EPYC).", "Our DFT code, r²SCAN single point with band energies (8 atoms, 245 k-points, bands at 4 k-points): 8 s on 4 vCPUs (AMD EPYC).", "Our DFT code, r²SCAN DFPT Γ-point phonons, permittivity and Born charges with their ground state (8 atoms, 5×5×5 k-mesh, further k-points of its own for the field's response): 4 s on one H100 GPU.", "pydefect, finite-size charge corrections, 57 runs: 2 to 5 s each on 4 vCPUs, summing to 2.5 min.", "Its runs, timed or not, include those on the perfect crystal, and the semilocal search for the defect's structures."]}}